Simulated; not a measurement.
{"formula": "RuO2F", "space_group": "Pnna", "property": "band gap", "method": {"name": "HSE06, without phonons or spin–orbit coupling", "program": "dft", "known_error": "In our one test on a magnet of a 4d or 5d metal HSE06's gap was about 2 eV wider than the measured one, and in 44 magnetic insulators of 3d metals it missed by 0.7 eV on average."}, "notes": ["HSE06's band edges were sought on its k-mesh, at points where the ground state's bands lie at or near their edges, and where its own levels pointed to a narrower gap. So a place that symmetry doesn't fix is usually taken from those bands, and is only rough.", "Coordinates of k are in the reciprocal axes of the conventional cell.", "The remaining notes are on the crystal's structure and ground state.", "r²SCAN can choose the wrong magnetic order, or give one to a crystal that really has none."], "caution": "The crystal's structure or ground state is in some doubt; see the notes after the results.", "structure": {"cell": {"a": 5.279, "b": 4.712, "c": 8.574}, "sites": [["Ru", "4c", 0.25, 0, 0.0744], ["O", "8e", 0.0616, 0.2088, 0.9339], ["F", "4d", 0.1146, 0.25, 0.25]], "relaxed_in": "r²SCAN", "starting_structure": "a calculated one from the Alexandria database"}, "values": {"band_gap_eV": 2.38, "gap_type": "indirect", "valence_top_at": "Γ", "conduction_bottom_at": "zone-boundary point k = (0.5, 0, 0.5)", "least_direct_gap_eV": 2.48, "least_direct_gap_at": "near k = (0, 0.19, 0)"}, "ground_state": {"method": "r²SCAN", "program": "dft", "energy_above_hull_meV_per_atom": 67, "band_gap_eV": 1.06, "magnetic_order": "antiferromagnetic"}, "notes_on_the_results": {"notes": ["The remaining notes are on the crystal's structure and ground state.", "The ground state leaves out spin–orbit coupling, which is strong on Ru, and can change or remove the moments, and with them the order and any gap."]}, "run_times": {"this_property": ["HSE06 single point with band energies (16 atoms, 32 k-points, bands at 5 k-points, spin-polarised): 55 s on 16 vCPUs (AMD EPYC)."]}}